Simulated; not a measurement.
{"material": "amorphous Fe₆₁B₂₄Zr₁₅", "nominal_atomic_percent": {"B": 24.0, "Fe": 61.0, "Zr": 15.0}, "how_its_cells_were_made": "The learned potential PET-OMat-S 1.0 cooled 4 melts of about 100 atoms (starting temperature 2800 to 3200 K) at 76 to 89 K/ps, with its pressure corrected to DFT's, to 45% of their starting temperature, and then to 300 K in a few ps. VASP, in r²SCAN at one k-point, with collinear spin from a ferromagnetic start, then relaxed each glass's atoms and volume at 0 K. So fast a quench leaves more disorder than a real glass has, and the composition may really crystallise or unmix.", "cell": "Number 3 of 4. One cell's values scatter about the glass's.", "atoms_in_the_cell": {"B": 24, "Fe": 61, "Zr": 15}, "structure": {"method": "A learned potential's quench, relaxed in r²SCAN by VASP.", "cubic_cell_side_angstrom": 10.583, "positions_angstrom": {"B": [[8.1, 5.14, 9.41], [8.99, 1.89, 10.21], [10.25, 9.22, 3.87], [7.66, 9.78, 5.67], [8.01, 4.61, 7.85], [5.48, 4.28, 6.1], [3.93, 6.75, 4.84], [1.37, 2.53, 7.71], [9.43, 3.28, 0.71], [0.0, 7.54, 4.14], [0.37, 6.28, 0.21], [0.65, 10.44, 10.33], [4.53, 6.28, 1.48], [3.14, 5.64, 7.94], [4.56, 8.11, 5.75], [6.8, 2.38, 4.45], [3.5, 3.84, 0.1], [3.2, 8.38, 4.62], [3.26, 5.03, 1.6], [1.55, 2.59, 1.93], [2.78, 7.95, 9.95], [6.1, 1.92, 8.32], [5.93, 2.15, 1.25], [7.03, 5.03, 6.57]], "Fe": [[3.29, 7.02, 2.91], [2.0, 2.77, 5.62], [4.51, 8.17, 0.62], [4.93, 2.42, 10.06], [9.06, 10.23, 10.45], [9.26, 5.84, 4.17], [5.79, 0.96, 3.23], [2.7, 7.21, 6.64], [3.53, 4.88, 5.94], [7.0, 2.86, 6.48], [1.48, 4.34, 0.67], [5.92, 9.44, 4.45], [2.57, 9.6, 0.55], [8.78, 3.23, 4.29], [8.14, 4.87, 2.32], [1.54, 8.65, 2.94], [9.36, 7.15, 9.44], [10.52, 1.11, 8.76], [7.9, 2.82, 8.72], [2.63, 3.98, 8.85], [9.14, 4.49, 6.23], [1.54, 6.6, 8.91], [6.22, 8.85, 6.8], [4.39, 5.01, 3.55], [7.4, 3.6, 0.29], [6.93, 4.68, 4.6], [8.47, 8.52, 7.3], [8.4, 7.95, 4.9], [2.27, 9.48, 8.63], [2.26, 3.92, 3.37], [10.54, 9.29, 8.27], [1.73, 6.46, 4.65], [6.94, 1.11, 10.27], [10.47, 10.11, 1.81], [3.71, 5.84, 10.12], [8.2, 1.09, 5.1], [7.36, 6.62, 7.9], [3.61, 9.69, 6.55], [0.6, 8.39, 10.52], [0.11, 1.72, 0.79], [0.4, 4.26, 4.8], [1.39, 4.65, 6.96], [3.75, 2.71, 1.93], [7.24, 8.75, 9.38], [6.24, 3.42, 2.8], [9.35, 5.27, 0.47], [5.86, 0.76, 5.99], [9.84, 10.05, 5.92], [10.12, 2.29, 6.55], [2.16, 6.87, 0.96], [0.61, 5.97, 2.56], [1.32, 9.03, 5.4], [10.41, 3.67, 2.48], [2.09, 0.63, 1.99], [4.5, 0.54, 1.1], [4.78, 2.91, 4.69], [5.61, 6.41, 6.03], [8.33, 9.93, 3.57], [4.09, 9.3, 2.65], [1.49, 0.57, 6.79], [5.24, 4.42, 1.02]], "Zr": [[10.33, 3.99, 9.01], [3.31, 0.59, 4.36], [2.32, 1.67, 9.98], [6.69, 9.54, 1.4], [9.27, 7.67, 1.96], [4.66, 7.52, 8.4], [6.25, 6.96, 3.23], [6.7, 6.49, 0.21], [4.96, 10.39, 9.03], [3.95, 2.17, 7.21], [8.27, 1.65, 2.13], [8.05, 0.43, 7.85], [0.26, 1.27, 3.98], [10.38, 6.85, 6.65], [5.61, 4.51, 8.57]]}}, "density": {"method": "The volume that VASP's r²SCAN gave after the learned potential's quench.", "known_error": "Against 31 measured amorphous metals it was 3% high on average, and its root-mean-square error in a change was 9%.", "g_per_cm3": 7.05}}